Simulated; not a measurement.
{"formula": "SrPd4Sn2", "space_group": "I4/mcm", "property": "plasma frequency and Fermi velocity", "method": {"name": "r²SCAN", "program": "The DFT code and BoltzTraP2 26.3.1", "known_error": "In our tests on 28 metals, its plasma frequencies missed the measured ones by 13% in the median and were mostly too high, most of all in the magnets Fe and FeSn, at 1.7 and 2.6 times the measured."}, "notes": ["BoltzTraP2 interpolated the bands from 1269 irreducible k-points. The sums over the Fermi surface are at 300 K, without spin–orbit coupling. The plasma frequency is Drude's, unscreened. All electrons are taken to have one mean free path λ, which isn't calculated. Correlations that make electrons heavier are left out."], "values": {"plasma_frequency_eV": 4.18, "rms_fermi_velocity_1e5_m_per_s": 5.98, "resistivity_times_mean_free_path_1e-16_ohm_m2": 17.6, "lowest_plasma_frequency_eV": 3.79, "highest_plasma_frequency_eV": 4.86, "resistivity_times_mean_free_path_along_best_axis_1e-16_ohm_m2": 13.1, "resistivity_times_mean_free_path_along_worst_axis_1e-16_ohm_m2": 21.3}, "structure": {"cell": {"a": 8.169, "c": 8.482}, "sites": [["Sr", "4a", 0, 0, 0.25], ["Pd", "16l", 0.146, 0.646, 0.163], ["Sn", "8h", 0.3485, 0.8485, 0]], "relaxed_in": "r²SCAN", "starting_structure": "a calculated one, made by putting other elements into a structure from the Materials Project or the Crystallography Open Database and relaxing it with the learned potential PET-OMat"}, "ground_state": {"method": "r²SCAN", "program": "dft", "energy_above_hull_meV_per_atom": 0, "magnetic_order": "none"}, "notes_on_the_results": {"notes": ["The plasma frequency is 3.79 eV in the ab plane and 4.86 along c, with a root mean square of 4.18. On their own k-mesh, these sums have 0.38 states per eV and atom at the Fermi level.", "The resistivity times λ is 21.3 × 10⁻¹⁶ Ω m² in the ab plane and 13.1 along c, with a harmonic mean of 17.6."]}, "run_times": {"this_property": ["r²SCAN single point with band energies, 10 runs (14 atoms, 192 k-points): from 9 s (bands at 75 k-points) to 69 s (bands at 635 k-points) on 16 vCPUs (AMD EPYC), summing to 6.2 min.", "BoltzTraP2, band interpolation and Boltzmann transport, 5 runs (14 atoms): from 6 s (7 bands, 36 irreducible k-points) to 21 s (7 bands, 1,269 irreducible k-points) on 4 vCPUs (AMD EPYC), summing to 55 s.", "Together these used 1.7 vCPU-hours."]}}